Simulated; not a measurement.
{"formula": "Hf3Cu2Au", "space_group": "P4mm", "property": "electric field gradients and quadrupole couplings", "method": {"name": "r²SCAN", "program": "dft", "known_error": "These runs use the DFT code's usual PAW data, as the ground state did."}, "notes": ["The gradients are for atoms at rest. Vzz is the tensor's principal value of largest size. A coupling is the size of eQVzz/h, for the isotope's tabulated quadrupole moment Q (Stone, IAEA, INDC(NDS)-0833, 2021). A site's number counts its element's sites in the structure's order.", "Spin–orbit coupling is left out, which can move the gradients at and beside Hf and Au. In our tests it moved some heavy elements' by next to nothing, and Bi's in Bi₂Se₃ by over half.", "The gradients are those of the magnetic state, whose order, uneven filling of the orbitals or slight distortion can give a site a gradient or an asymmetry that the structure's symmetry forbids. Where it makes a site's atoms differ, the largest is given. An NQR line leaves out the hyperfine field of that order, which would split it."], "caution": "The crystal's structure or ground state is in some doubt; see the notes after the results.", "values": {"sites": {"Hf1": {"Vzz_1e21_V_per_m2": 6.62, "asymmetry": 0.0, "isotope": "177Hf", "quadrupole_coupling_size_MHz": 539, "highest_NQR_line_MHz": 116}, "Hf2": {"Vzz_1e21_V_per_m2": 5.8, "asymmetry": 0.0, "isotope": "177Hf", "quadrupole_coupling_size_MHz": 472, "highest_NQR_line_MHz": 101}, "Hf3": {"Vzz_1e21_V_per_m2": 8.21, "asymmetry": 0.0, "isotope": "177Hf", "quadrupole_coupling_size_MHz": 669, "highest_NQR_line_MHz": 143}, "Cu1": {"Vzz_1e21_V_per_m2": -2.97, "asymmetry": 0.0, "isotope": "63Cu", "quadrupole_coupling_size_MHz": 15.8, "highest_NQR_line_MHz": 7.89}, "Cu2": {"Vzz_1e21_V_per_m2": -0.5, "asymmetry": 0.0, "isotope": "63Cu", "quadrupole_coupling_size_MHz": 2.65, "highest_NQR_line_MHz": 1.32}, "Au": {"Vzz_1e21_V_per_m2": -11.6, "asymmetry": 0.0, "Vzz_axis": "along c (towards a neighbouring Hf)", "isotope": "197Au", "quadrupole_coupling_size_MHz": 154, "highest_NQR_line_MHz": 76.9}}}, "structure": {"cell": {"a": 3.313, "c": 9.66}, "sites": [["Hf", "1a", 0, 0, 0], ["Hf", "1a", 0, 0, 0.3313], ["Hf", "1b", 0.5, 0.5, 0.5352], ["Cu", "1a", 0, 0, 0.6904], ["Cu", "1b", 0.5, 0.5, 0.1614], ["Au", "1b", 0.5, 0.5, 0.8361]], "relaxed_in": "r²SCAN", "starting_structure": "a calculated one from the Open Quantum Materials Database"}, "ground_state": {"method": "r²SCAN", "program": "dft", "energy_above_hull_meV_per_atom": 72, "magnetic_order": "ferromagnetic", "kind_of_order_is_decided_in_this_method": false}, "notes_on_the_results": {"notes": ["By Löwdin's projections in the DFT code, Au's d orbitals hold 9.54 electrons, and dxy + dx²−y² − (dxz + dyz)/2 − dz² is +0.05, with z along the axis of Vzz. These counts move charge from anions to cations, so they compare only between sites with like neighbours, and to about 0.03 electron. A positive imbalance makes Vzz more positive, but uneven p orbitals, which aren't counted, often outweigh it.", "The gradient at Au is less sure than the known error says. Those of linear gold(I) were 11 to 38% too small, and those of square-planar gold(III) up to 1.9 mm/s off, most of all where the measured one is near zero.", "At Hf1, Hf2, Hf3, Cu1 and Cu2, a coarser mesh of k-points may change the gradient by up to a quarter, or by 0.04 × 10²¹ V/m² where it is small.", "The remaining notes are on the crystal's structure and ground state.", "The magnetic order is undecided, since a rougher run with opposed spins, which are slight within the atomic spheres, ended near or below parallel spins and wasn't followed up. DFT often gives a metal weak moments that the real one lacks, so this one's may not be real."]}, "run_times": {"this_property": ["r²SCAN single point with electric field gradients (6 atoms, 3,888 k-points, spin-polarised): 82 s on 16 vCPUs (Intel Xeon).", "r²SCAN single point with electric field gradients on a coarser k-mesh as a check (6 atoms, 1,800 k-points, spin-polarised): 9.4 min on 4 vCPUs (Intel Xeon).", "r²SCAN single point (6 atoms, 864 k-points, spin-polarised): 7.4 min on 4 vCPUs (Intel Xeon).", "Together these used 89 vCPU-minutes."]}}